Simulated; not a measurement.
{"formula": "Tl2GeSe3", "space_group": "P-1", "property": "band gap", "method": {"name": "HSE06, without phonons or spin–orbit coupling, but for the values that name the coupling", "program": "dft", "known_error": "In our tests on 150 semiconductors to which it gave 1 to 4 eV, HSE06 missed the measured gap by 0.3 eV on average, and was up to about 1 eV too narrow in ionic ones."}, "notes": ["HSE06's band edges were sought on its k-mesh, at points where the ground state's bands lie at or near their edges, and where its own levels pointed to a narrower gap. So a place that symmetry doesn't fix is usually taken from those bands, and is only rough.", "The change that spin–orbit coupling makes to the gap is from HSE06 made self-consistent with it.", "In our tests on 16 gaps under 4 eV, HSE06 with the coupling was 0.2 eV narrower than measured on average, and it can be 1 eV narrower in an ionic crystal.", "Coordinates of k are in the reciprocal axes of the conventional cell."], "values": {"band_gap_eV": 1.6, "gap_type": "indirect", "valence_top_at": "near k = (0.57, −0.3, 0.03)", "conduction_bottom_at": "near k = (0, 0.2, −0.53)", "least_direct_gap_eV": 1.78, "least_direct_gap_at": "near k = (−0.54, 0.45, 0.02)", "band_gap_with_spin_orbit_eV": 1.54, "least_direct_gap_with_spin_orbit_eV": 1.68}, "measured": ["Measured: band gap 1.7 eV (triclinic)."], "structure": {"cell": {"a": 6.893, "b": 6.885, "c": 8.728, "alpha": 91.09, "beta": 110.97, "gamma": 113.61}, "sites": [["Tl", "2i", 0.1126, 0.4422, 0.3322], ["Tl", "2i", 0.2503, 0.1778, 0.8938], ["Ge", "2i", 0.4318, 0.0483, 0.3126], ["Se", "2i", 0.2245, 0.9656, 0.4932], ["Se", "2i", 0.2357, 0.7755, 0.0794], ["Se", "2i", 0.4842, 0.6025, 0.7353]], "relaxed_in": "r²SCAN+rVV10", "starting_structure": "a calculated one from the Materials Project"}, "ground_state": {"method": "r²SCAN+rVV10", "program": "dft", "energy_above_hull_meV_per_atom": 0, "band_gap_eV": 1.24, "band_gap_with_spin_orbit_eV": 1.2, "magnetic_order": "none"}, "run_times": {"this_property": ["HSE06 single point with band energies (12 atoms, 48 k-points, bands at 9 k-points): 27 s on 32 vCPUs (AMD EPYC).", "HSE06 single point with band energies (12 atoms, 12 k-points, bands at 3 k-points): 21 s on 16 vCPUs (Intel Xeon).", "HSE06+SOC single point with band energies (12 atoms, 12 k-points, bands at 3 k-points): 65 s on 32 vCPUs (AMD EPYC).", "Together these used 55 vCPU-minutes."]}}